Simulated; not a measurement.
{"formula": "Ti2N", "space_group": "P4_2/mnm", "property": "dilute substitutional solute", "of": {"solute": "Si"}, "method": {"name": "r²SCAN supercell, relaxed in a fixed cell and corrected for its strain", "program": "dft", "known_error": "In pure non-magnetic metals, plain r²SCAN missed 22 measured heats of solution by 0.13 eV on average and up to 0.5, 32 changes of volume by 0.6 Å³ and up to 3.8, with transition metals' the worst, and 18 bindings with a vacancy by 0.07 eV and up to 0.2, and all three heats at saturation were 0.3 to 0.7 eV too high; no compound was checked."}, "notes": ["One atom of Si took the place of one of N or Ti in a supercell of 72 atoms that repeats every 9.9 Å, and the atoms were relaxed in the fixed cell. Each of two unlike sites was calculated.", "No site between the atoms was calculated. Each relaxation kept its starting symmetry, so a lower form with less would have been missed. Zero-point motion and the entropy of vibrations are left out."], "caution": "Some of these results are doubtful; see the notes after them.", "structure": {"cell": {"a": 4.935, "c": 3.022}, "sites": [["Ti", "4f", 0.2968, 0.2968, 0], ["N", "2a", 0, 0, 0]], "relaxed_in": "r²SCAN", "starting_structure": "a measured one from the Crystallography Open Database"}, "values": {"replaces": "N", "heat_of_solution_from_its_element_eV": 1.0, "chemical_potential_of_the_replaced_atom_for_that_heat_from_its_element_eV": -4.37, "heat_of_solution_at_saturation_eV": 3.14, "change_of_volume_Å3_per_solute_atom": 17.0}, "ground_state": {"method": "r²SCAN", "program": "dft", "energy_above_hull_meV_per_atom": 0, "magnetic_order": "none"}, "notes_on_the_results": {"notes": ["Its heat of solution on N is 1.00 eV, counted from Si (space group Fd-3m). That is for the growth of the host that favours the solute most, with a chemical potential, counted from the element at 0 K, of −4.37 eV for N, in equilibrium with elemental Ti. It would be 3.01 eV on Ti, in the growth that favours each. So those differences aren't site preferences. In a growth in which the host is poorest in N, the Si prefers the site of N to that of Ti by 2.38 eV. In a growth in which the host is poorest in Ti, the Si prefers the site of N to that of Ti by 1.28 eV. At saturation the heat on N is 3.14 eV, with chemical potentials, counted from the elements at 0 K, of −2.14 eV for Si and −4.37 eV for N, in equilibrium with solid Ti₂Si (structure by analogy). That heat depends on how stable solid Ti₂Si really is, for which only a predicted structure was used. The higher that is, the less dissolves.", "Relaxing moves the nearest atoms: 6 Ti by 0.22 Å outwards on average. By the cell's stress and the host's bulk modulus, each atom of Si would swell the crystal by 17.0 Å³, or 139% of a mean atom's volume. For the fixed cell's strain, 0.15 eV has been taken off its energy there. For so large a misfit, larger cells changed the heats by up to 0.2 eV in our tests. No moment was put on the solute."]}, "run_times": {"this_property": ["Choice of a supercell: 2 s on 16 vCPUs (AMD EPYC).", "r²SCAN single point, 3 runs (6 atoms, 2,400 k-points): 6 to 20 s each on 4 vCPUs (AMD EPYC), summing to 46 s.", "r²SCAN single point, 4 runs (72 atoms): from 45 s (16 k-points, spin-polarised) to 3.5 min (200 k-points) on 16 vCPUs (AMD EPYC), summing to 7.0 min.", "r²SCAN relaxation in a fixed cell, 4 runs (72 atoms, 16 k-points): from 34 s (4 steps) to 75 s (7 steps) on 16 vCPUs (AMD EPYC), summing to 3.2 min.", "Together these used 2.8 vCPU-hours.", "Its runs, timed or not, include those on the perfect crystal, but not any shared ones behind its elements' energies and its competing phases."]}}